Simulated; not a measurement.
{"material": "amorphous Y₀.₇Ta₀.₃O₁.₃₁N₀.₃₃ on monolayer MoS₂", "family": "amorphous insulators on monolayer channels", "design": {"channel": "MoS2", "host": "Y", "guest": "Ta", "share": 0.3, "nitrogen": 0.2}, "what": "one periodic stack of amorphous Y₀.₇Ta₀.₃O₁.₃₁N₀.₃₃ and monolayer MoS₂, with two interfaces", "formula": "Mo12Ta12Y28H8N14O55S24", "method": "A stack is periodic, with one perfect trigonal prismatic sheet of 12 formula units between the two faces of a film of the insulator. The film was melted and quenched alone by the learned potential PET-MAD, with every mass set to 25 u, and four hydrogens on each face, which extra anions balance (two H₂O in an oxide). Restraints kept it within 21 Å, the anions apart, and each hydrogen on an anion near its face. That potential, with D3's dispersion, laid the sheet on the film and set the stack's height. Then r²SCAN+rVV10 relaxed its atoms for up to about eight steps at Γ, and r²SCAN at one other k-point lined up the sheet and the film's middle by the potentials at their atoms. The insulator's edges are medians over 6 cells of the glass alone, which PET-MAD quenched and r²SCAN relaxed. They are from PBE0 with 1/ε∞ of exact exchange, in one snapshot of PET-MAD's zero-point and 300 K vibrations. The sheet is cut from the 2H crystal, as r²SCAN+rVV10 relaxes that. Its edges are the free sheet's in HSE06, each moved as spin–orbit coupling moves r²SCAN's. The code is our DFT code, but for the crystal, the spin–orbit shifts and the glass's ε∞, which are VASP's.", "check_against_measurements": {"summary": "This method failed its check, against 20 barriers for holes by photoemission on MoS₂ and WS₂ of one or more layers. A change of insulator was 1.31 eV off (root mean square), where 0.5 was allowed and predicting no change gives 1.28. The values were 1.0 eV off, and the worst, one each of TiO₂ and ZnO, 2.5 eV. Three changes of channel on silica were 0.95 eV off, against 0.57. Six conduction edges by internal photoemission were from 0.4 eV too low to 1.4 eV too high. These figures are from before hydrogen was tethered to the anions in the melt. The channel's gap, which the barrier for electrons subtracts, is unchecked, as are the density, the permittivity and the bonds.", "properties": {}}, "caveats": ["The barriers rest on the dipoles of the film's faces, which the potential and the assumed amount of hydrogen set, and the standard errors leave that out. The potential feels no long-range field, and nothing keeps a film unpolarised. So a stack's barriers are for the film's middle, between faces whose own can differ by 2 eV. An insulator that is grown on a sheet may meet it quite differently, and its screening of the sheet's gap isn't included.", "A stack has a gap if r²SCAN gives it over 0.3 eV at its one k-point. The others are averaged in, and the mean is unsound if they are the majority.", "By our own rule, a cell is partly crystallised if its cations' strongest Bragg peak is over half a perfect crystal's. Glassy ones have 0.15 to 0.4 of it, and some lie between.", "The hybrid's gaps of these glasses can miss those of real films by about 2 eV either way. Silica's is 9.9 eV against a measured 8.9 (Afanas'ev and Stesmans, 2000).", "The quick quench leaves defects in some films, such as molecules of water, or silicon with under four anions."], "this_stack": {"electron_barrier_ev": 2.658, "hole_barrier_ev": 0.174, "r2scan_gap_at_one_k_point_ev": 1.401}, "mean_of_all_stacks": {"electron_barrier_ev": 3.009, "hole_barrier_ev": -0.177, "percent_with_a_gap": 86.667}, "partly_crystallised": false, "strongest_bragg_peak_of_the_cations": 0.37, "closest_pair_across_without_hydrogen": {"atoms": "S–O", "angstrom": 2.71}, "hydrogens_on_no_anion": 0, "oxygens_with_two_or_more_hydrogens": 0, "quench_ps": 14.4, "structure_from_learned_potential": {"lattice_angstrom": [[11.0, 0.0, 0.0], [-5.5, 9.526, 0.0], [0.0, 0.0, 23.431]], "sites_fractional": [["Mo", 0.1679, 0.6751, 0.0541], ["S", 0.8346, 0.3403, 0.988], ["S", 0.8391, 0.3425, 0.1212], ["Mo", 0.3346, 0.0067, 0.0566], ["S", 0.0013, 0.6744, 0.9885], ["S", 0.0022, 0.6731, 0.1217], ["Mo", 0.1679, 0.1747, 0.0557], ["S", 0.8357, 0.8397, 0.9883], ["S", 0.8348, 0.8431, 0.1207], ["Mo", 0.337, 0.5067, 0.0535], ["S", 0.0029, 0.173, 0.9877], ["S", 0.0011, 0.1744, 0.1211], ["Mo", 0.5019, 0.8396, 0.0553], ["S", 0.1694, 0.5081, 0.9874], ["S", 0.1706, 0.5085, 0.1176], ["Mo", 0.5021, 0.341, 0.0555], ["S", 0.1649, 0.0058, 0.9916], ["S", 0.1672, 0.0076, 0.1227], ["Mo", 0.6695, 0.6738, 0.055], ["S", 0.3354, 0.3386, 0.9886], ["S", 0.3351, 0.342, 0.1215], ["Mo", 0.8361, 0.0073, 0.0541], ["S", 0.5035, 0.6747, 0.9881], ["S", 0.5013, 0.6718, 0.1208], ["Mo", 0.6707, 0.1746, 0.056], ["S", 0.3361, 0.8418, 0.9891], ["S", 0.3347, 0.8389, 0.1222], ["Mo", 0.8362, 0.5078, 0.055], ["S", 0.504, 0.1739, 0.9908], ["S", 0.5029, 0.1748, 0.1224], ["Mo", 0.9997, 0.8386, 0.0561], ["S", 0.6682, 0.5063, 0.989], ["S", 0.669, 0.5067, 0.1213], ["Mo", 0.002, 0.3394, 0.0534], ["S", 0.6674, 0.0073, 0.9886], ["S", 0.6696, 0.0067, 0.1215], ["N", 0.6839, 0.8079, 0.8361], ["Y", 0.7424, 0.2376, 0.6643], ["O", 0.9551, 0.4485, 0.6431], ["O", 0.8644, 0.222, 0.7327], ["Ta", 0.1841, 0.6992, 0.7754], ["Ta", 0.0486, 0.6925, 0.4491], ["O", 0.0434, 0.3134, 0.5115], ["Y", 0.4929, 0.7175, 0.7674], ["Y", 0.2701, 0.9681, 0.3415], ["O", 0.0523, 0.8951, 0.3036], ["O", 0.566, 0.4372, 0.3936], ["N", 0.7297, 0.7001, 0.3319], ["O", 0.4954, 0.1122, 0.334], ["O", 0.6687, 0.896, 0.7186], ["Y", 0.2573, 0.0775, 0.4792], ["Y", 0.8393, 0.0409, 0.7781], ["O", 0.7444, 0.1492, 0.4631], ["O", 0.6128, 0.9343, 0.3705], ["O", 0.8208, 0.3185, 0.3657], ["O", 0.525, 0.8969, 0.4774], ["O", 0.4686, 0.3285, 0.6278], ["Y", 0.8753, 0.7693, 0.5639], ["O", 0.3028, 0.2865, 0.5151], ["O", 0.5649, 0.8005, 0.2485], ["Y", 0.9518, 0.1113, 0.5639], ["Y", 0.5382, 0.0671, 0.8555], ["Y", 0.2263, 0.0735, 0.8143], ["O", 0.9981, 0.5603, 0.7643], ["Y", 0.2259, 0.7971, 0.5951], ["O", 0.3364, 0.0545, 0.8876], ["Y", 0.3266, 0.6411, 0.2679], ["N", 0.7973, 0.6898, 0.2257], ["O", 0.3289, 0.0158, 0.5636], ["O", 0.7452, 0.1086, 0.8374], ["O", 0.4168, 0.6357, 0.6821], ["O", 0.4392, 0.5256, 0.57], ["Ta", 0.6116, 0.904, 0.6419], ["O", 0.8418, 0.1137, 0.282], ["O", 0.0268, 0.5137, 0.4489], ["Y", 0.0026, 0.0836, 0.3195], ["N", 0.7709, 0.5706, 0.8485], ["Y", 0.5436, 0.7287, 0.5258], ["O", 0.9307, 0.8604, 0.7632], ["O", 0.6984, 0.6022, 0.4968], ["O", 0.1032, 0.2995, 0.3523], ["O", 0.8908, 0.6859, 0.4097], ["O", 0.4584, 0.8386, 0.5851], ["Ta", 0.256, 0.431, 0.534], ["N", 0.5191, 0.0306, 0.669], ["N", 0.2161, 0.2078, 0.2679], ["O", 0.2033, 0.3558, 0.7279], ["O", 0.7427, 0.5636, 0.6119], ["O", 0.2691, 0.5856, 0.7962], ["Y", 0.5687, 0.3736, 0.7939], ["Y", 0.8754, 0.5683, 0.6857], ["Y", 0.6066, 0.012, 0.2859], ["O", 0.6704, 0.7733, 0.6093], ["N", 0.6337, 0.5972, 0.7485], ["O", 0.9022, 0.0592, 0.4061], ["O", 0.2581, 0.1405, 0.3884], ["Y", 0.1855, 0.4909, 0.6662], ["N", 0.226, 0.8451, 0.4249], ["Ta", 0.7688, 0.7083, 0.804], ["Y", 0.9005, 0.343, 0.2797], ["N", 0.2382, 0.0403, 0.7022], ["Ta", 0.6882, 0.6231, 0.4143], ["N", 0.2402, 0.7619, 0.6991], ["Y", 0.3934, 0.7564, 0.4025], ["N", 0.7464, 0.0667, 0.6053], ["O", 0.0442, 0.3674, 0.8439], ["Y", 0.6144, 0.2505, 0.3988], ["O", 0.4624, 0.505, 0.2637], ["Ta", 0.6309, 0.673, 0.2604], ["N", 0.0266, 0.6976, 0.5288], ["Ta", 0.7208, 0.9731, 0.4392], ["Ta", 0.8993, 0.7094, 0.2934], ["Ta", 0.1805, 0.3463, 0.8057], ["O", 0.6056, 0.7339, 0.4292], ["Y", 0.5798, 0.3919, 0.5471], ["Y", 0.97, 0.2967, 0.4191], ["Ta", 0.38, 0.9744, 0.7236], ["O", 0.1701, 0.3154, 0.6072], ["O", 0.4416, 0.1287, 0.7808], ["O", 0.9424, 0.5686, 0.2944], ["Y", 0.5602, 0.071, 0.5396], ["O", 0.1913, 0.5631, 0.5754], ["O", 0.0698, 0.1415, 0.8049], ["O", 0.3326, 0.5725, 0.4764], ["O", 0.121, 0.4544, 0.2431], ["O", 0.0707, 0.0095, 0.5405], ["O", 0.9988, 0.0416, 0.6497], ["O", 0.7165, 0.3728, 0.7292], ["O", 0.428, 0.8804, 0.787], ["O", 0.689, 0.2266, 0.2411], ["O", 0.3464, 0.5767, 0.3496], ["O", 0.7807, 0.9117, 0.5077], ["O", 0.1702, 0.8499, 0.8044], ["Ta", 0.0396, 0.9271, 0.6933], ["Y", 0.552, 0.5548, 0.6548], ["Y", 0.9586, 0.4584, 0.5488], ["O", 0.6512, 0.2884, 0.8533], ["O", 0.3494, 0.8239, 0.3105], ["Y", 0.8477, 0.3374, 0.8074], ["O", 0.5042, 0.2029, 0.4821], ["N", 0.0121, 0.7841, 0.6437], ["N", 0.347, 0.3372, 0.8336], ["O", 0.7212, 0.3058, 0.5657], ["Y", 0.2603, 0.1666, 0.6147], ["Y", 0.3261, 0.3606, 0.345], ["H", 0.2104, 0.2731, 0.2384], ["H", 0.2593, 0.1601, 0.245], ["H", 0.1183, 0.4427, 0.202], ["H", 0.6266, 0.2632, 0.2365], ["H", 0.6775, 0.8333, 0.8772], ["H", 0.3682, 0.3467, 0.8765], ["H", 0.7779, 0.528, 0.8856], ["H", 0.2853, 0.0013, 0.9205]]}, "structure_after_r2scan": {"lattice_angstrom": [[11.0, 0.0, 0.0], [-5.5, 9.526, 0.0], [0.0, 0.0, 23.431]], "sites_fractional": [["Mo", 0.205, 0.6316, 0.0541], ["S", 0.8713, 0.2984, 0.9873], ["S", 0.8735, 0.2976, 0.1211], ["Mo", 0.3711, 0.9642, 0.0557], ["S", 0.0373, 0.6317, 0.9883], ["S", 0.0383, 0.63, 0.1221], ["Mo", 0.205, 0.1316, 0.055], ["S", 0.8728, 0.7979, 0.9877], ["S", 0.8718, 0.8009, 0.1211], ["Mo", 0.3744, 0.4656, 0.0541], ["S", 0.0402, 0.1316, 0.9866], ["S", 0.0376, 0.1321, 0.1207], ["Mo", 0.5389, 0.7987, 0.0548], ["S", 0.2071, 0.4659, 0.987], ["S", 0.207, 0.464, 0.119], ["Mo", 0.5389, 0.2977, 0.0545], ["S", 0.2014, 0.961, 0.9912], ["S", 0.2047, 0.9658, 0.123], ["Mo", 0.7064, 0.6325, 0.0549], ["S", 0.3724, 0.2978, 0.988], ["S", 0.3729, 0.2989, 0.1213], ["Mo", 0.8726, 0.9656, 0.0535], ["S", 0.5407, 0.633, 0.9877], ["S", 0.5402, 0.6327, 0.1217], ["Mo", 0.7058, 0.1319, 0.0547], ["S", 0.372, 0.7998, 0.9879], ["S", 0.371, 0.7962, 0.1219], ["Mo", 0.8718, 0.4641, 0.055], ["S", 0.5374, 0.1291, 0.9881], ["S", 0.539, 0.1315, 0.1215], ["Mo", 0.0367, 0.797, 0.0564], ["S", 0.7056, 0.4648, 0.9886], ["S", 0.7053, 0.4647, 0.1216], ["Mo", 0.0387, 0.2979, 0.0531], ["S", 0.7046, 0.9651, 0.9876], ["S", 0.7064, 0.9656, 0.1211], ["N", 0.6748, 0.8244, 0.8359], ["Y", 0.7356, 0.2522, 0.6647], ["O", 0.9458, 0.4634, 0.6434], ["O", 0.8595, 0.2405, 0.7342], ["Ta", 0.1755, 0.7177, 0.7778], ["Ta", 0.0321, 0.7028, 0.4474], ["O", 0.04, 0.3312, 0.5113], ["Y", 0.4832, 0.7331, 0.7682], ["Y", 0.2562, 0.9793, 0.3397], ["O", 0.036, 0.8997, 0.304], ["O", 0.5438, 0.4514, 0.391], ["N", 0.7105, 0.7144, 0.3327], ["O", 0.4793, 0.1278, 0.3284], ["O", 0.659, 0.9127, 0.7199], ["Y", 0.2484, 0.0915, 0.4788], ["Y", 0.8294, 0.0573, 0.7796], ["O", 0.759, 0.1535, 0.4757], ["O", 0.6034, 0.9527, 0.3732], ["O", 0.7931, 0.3041, 0.3685], ["O", 0.5187, 0.9132, 0.4783], ["O", 0.4553, 0.3397, 0.6283], ["Y", 0.859, 0.7779, 0.5638], ["O", 0.2992, 0.303, 0.5152], ["O", 0.5536, 0.8136, 0.2469], ["Y", 0.9347, 0.1214, 0.5592], ["Y", 0.5257, 0.0876, 0.8538], ["Y", 0.2115, 0.0887, 0.8107], ["O", 0.9905, 0.5771, 0.765], ["Y", 0.2145, 0.8122, 0.5953], ["O", 0.3191, 0.0672, 0.8884], ["Y", 0.3174, 0.6584, 0.2691], ["N", 0.7809, 0.6876, 0.2301], ["O", 0.3191, 0.0302, 0.5625], ["O", 0.7328, 0.1251, 0.8385], ["O", 0.4068, 0.6508, 0.6832], ["O", 0.4316, 0.5396, 0.5706], ["Ta", 0.6008, 0.9168, 0.6429], ["O", 0.8326, 0.119, 0.2799], ["O", 0.0093, 0.5232, 0.4466], ["Y", 0.9886, 0.0886, 0.319], ["N", 0.762, 0.5902, 0.8492], ["Y", 0.53, 0.742, 0.5278], ["O", 0.9249, 0.883, 0.7637], ["O", 0.6878, 0.6071, 0.4949], ["O", 0.0774, 0.3134, 0.3466], ["O", 0.8751, 0.6976, 0.4049], ["O", 0.4477, 0.8534, 0.5861], ["Ta", 0.2482, 0.4449, 0.5347], ["N", 0.5117, 0.0454, 0.6704], ["N", 0.2009, 0.2189, 0.266], ["O", 0.1965, 0.3734, 0.7301], ["O", 0.7296, 0.5748, 0.6121], ["O", 0.2598, 0.6026, 0.7985], ["Y", 0.5591, 0.3925, 0.7935], ["Y", 0.864, 0.5814, 0.6864], ["Y", 0.5999, 0.0276, 0.2886], ["O", 0.6577, 0.7849, 0.6105], ["N", 0.626, 0.6141, 0.7488], ["O", 0.8928, 0.0654, 0.4054], ["O", 0.2467, 0.1564, 0.3865], ["Y", 0.1742, 0.5037, 0.6669], ["N", 0.2109, 0.8553, 0.4239], ["Ta", 0.7615, 0.7266, 0.8038], ["Y", 0.9005, 0.3513, 0.2854], ["N", 0.2236, 0.0496, 0.7017], ["Ta", 0.6709, 0.6345, 0.4143], ["N", 0.2304, 0.7809, 0.7012], ["Y", 0.3818, 0.7722, 0.4041], ["N", 0.7349, 0.0782, 0.606], ["O", 0.0357, 0.3861, 0.847], ["Y", 0.5902, 0.2683, 0.3936], ["O", 0.4443, 0.5183, 0.2642], ["Ta", 0.6169, 0.6835, 0.2605], ["N", 0.014, 0.7087, 0.5271], ["Ta", 0.7137, 0.9803, 0.4414], ["Ta", 0.8813, 0.7124, 0.2996], ["Ta", 0.172, 0.3663, 0.8079], ["O", 0.5915, 0.7462, 0.4304], ["Y", 0.5677, 0.4023, 0.5475], ["Y", 0.9555, 0.3034, 0.4212], ["Ta", 0.3709, 0.9901, 0.7233], ["O", 0.1631, 0.3325, 0.6077], ["O", 0.4291, 0.1475, 0.7796], ["O", 0.9177, 0.5669, 0.3029], ["Y", 0.5531, 0.0851, 0.5402], ["O", 0.1819, 0.5778, 0.576], ["O", 0.0589, 0.161, 0.8069], ["O", 0.3224, 0.5879, 0.4775], ["O", 0.1083, 0.4885, 0.2391], ["O", 0.0653, 0.0311, 0.5374], ["O", 0.9888, 0.0552, 0.6453], ["O", 0.7085, 0.3868, 0.7306], ["O", 0.417, 0.8985, 0.7885], ["O", 0.692, 0.2437, 0.2416], ["O", 0.3285, 0.5891, 0.3509], ["O", 0.7713, 0.91, 0.5079], ["O", 0.1592, 0.8614, 0.8129], ["Ta", 0.0254, 0.941, 0.691], ["Y", 0.539, 0.5657, 0.6553], ["Y", 0.9499, 0.4721, 0.5487], ["O", 0.6417, 0.3084, 0.8541], ["O", 0.3424, 0.8403, 0.3117], ["Y", 0.8392, 0.3546, 0.8077], ["O", 0.4985, 0.2138, 0.479], ["N", 0.9995, 0.7966, 0.6426], ["N", 0.3364, 0.354, 0.8357], ["O", 0.7108, 0.3184, 0.5667], ["Y", 0.2455, 0.1786, 0.6132], ["Y", 0.3079, 0.3743, 0.3435], ["H", 0.192, 0.2813, 0.236], ["H", 0.2547, 0.18, 0.2446], ["H", 0.1114, 0.4564, 0.2012], ["H", 0.6307, 0.2825, 0.2408], ["H", 0.6633, 0.8465, 0.877], ["H", 0.3583, 0.3575, 0.8784], ["H", 0.771, 0.5372, 0.8826], ["H", 0.2545, 0.9684, 0.8944]]}, "definitions": "The barrier for holes is the channel's valence edge less the insulator's, and that for electrons is the insulator's conduction edge less the channel's. By our own rule, the glass's valence edge passes over one filled level for every 20 anions, which in oxides usually puts it 0.2 to 0.7 eV under the highest, and with nitrogen can put it further. Its conduction edge passes over up to as many empty levels that are spread over fewer than ten atoms.", "run_times": ["r²SCAN and HSE06 on the channel in our DFT code, 2 runs (3 to 12 atoms): 8 to 30 s each on 16 vCPUs (AMD EPYC, Intel Xeon).", "melt, quench and vibrations of the glass with PET-MAD, 6 runs (95 atoms): 1,697 to 2,143 s each on 4 vCPUs (AMD EPYC).", "r²SCAN relaxation of the glass in our DFT code, 6 runs (95 atoms): 144 to 539 s each on 16 vCPUs (AMD EPYC, Intel Xeon).", "levels of the glass in our DFT code, once with HSE06 and twice with dielectric-dependent PBE0, 6 runs (95 atoms): 181 to 455 s each on 16 vCPUs (AMD EPYC, Intel Xeon).", "melt and quench of the film with PET-MAD, 16 runs (117 atoms): 1,217 to 2,464 s each on 4 vCPUs (AMD EPYC).", "relaxation of the sheet on the film with PET-MAD and D3, 16 runs (153 atoms): 369 to 781 s each on 4 vCPUs (AMD EPYC).", "r²SCAN+rVV10 relaxation of the stack in our DFT code, 15 runs (153 atoms): 61 to 150 s each on 16 vCPUs (AMD EPYC, Intel Xeon).", "r²SCAN+rVV10 relaxation of the stack in our DFT code, with no result as it stopped with an error, 2 runs: 111 to 113 s each on 16 vCPUs (AMD EPYC)."]}